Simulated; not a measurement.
{"formula": "Co8RuS8", "space_group": "Fm-3m", "property": "vacancy", "of": {"defect": "S vacancy", "charge": 0}, "method": {"name": "r²SCAN supercell, relaxed in a fixed cell", "program": "dft", "known_error": "In 25 pure metals the vacancy's energy was 0.3 eV from the measured one on average and up to 1.1 eV off; no alloy or metallic compound was checked, and of magnetic compounds only two oxides, whose O vacancies were 0.3 and 0.9 eV too high."}, "notes": ["An element's sites are numbered in the order in which the structure lists them.", "The remaining notes are on the crystal's structure and ground state.", "r²SCAN puts the magnetic metals Cr, Fe and Co too low in energy beside many of their compounds, so this crystal's energy above the hull may be too high."], "caution": "The crystal's structure or ground state is in some doubt; see the notes after the results.", "values": {"formation_energy_with_its_atom_put_in_its_element_eV": null, "element_as": null, "change_of_net_moment_muB": null}, "structure": {"cell": {"a": 9.826}, "sites": [["Co", "32f", 0.3748, 0.3748, 0.3748], ["Ru", "4a", 0, 0, 0], ["S", "8c", 0.25, 0.25, 0.25], ["S", "24e", 0.2403, 0, 0]], "relaxed_in": "r²SCAN", "starting_structure": "a calculated one from the Materials Project"}, "ground_state": {"method": "r²SCAN", "program": "dft", "energy_above_hull_meV_per_atom": 17, "magnetic_order": "antiferromagnetic"}, "notes_on_the_results": {"notes": ["Its energy isn't settled. It changes the moments of atoms over 5.4 Å away by up to 0.4 μB, so the supercell has left the crystal's magnetic state. In a supercell of 68 atoms that repeats every 9.8 Å, the calculation gave 3.76 eV for the vacancy on S1, against orthorhombic S₈ (space group Fddd). A lone vacancy's energy in this crystal may be very different, so nothing here counts as a value. A learned potential (PET-OMat) gave DFT its first guess.", "The remaining notes are on the crystal's structure and ground state.", "DFT often gives a metal weak moments that the real one lacks, so this one's may not be real.", "In its magnetic order, a distortion strains the crystal by up to 0.3%, which is averaged out in the structure that is given."]}, "run_times": {"this_property": ["The learned potential PET-OMat, relaxations of a supercell with a vacancy (67 atoms, 4 defect positions): 39 s on 16 vCPUs (Intel Xeon).", "r²SCAN relaxation in a fixed cell, 6 runs (16 k-points, spin-polarised): from 95 s (67 atoms, 5 steps) to 6.1 min (67 atoms, 10 steps) on 16 vCPUs (AMD EPYC), summing to 17 min.", "r²SCAN single point, 7 runs (spin-polarised): from 18 s (34 atoms, 32 k-points) to 9.5 min (67 atoms, 147 k-points) on 16 vCPUs (AMD EPYC), summing to 16 min.", "Together these used 9.2 vCPU-hours.", "Its runs, timed or not, include those on the perfect crystal, but not any shared ones behind its element's energy."]}}